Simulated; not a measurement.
{"formula": "Ba2Cu3O4Cl2", "space_group": "I4/mmm", "property": "relaxed structure and ground state", "method": {"name": "r²SCAN0", "program": "dft", "in_general": "The crystal is relaxed with density functional theory in a plane-wave PAW code, using r²SCAN0, a hybrid of r²SCAN with a quarter of exact exchange, with spin. DFT starts from a learned potential's guess (PET-MAD or PET-OMat) where that lies near the starting structure, and from the starting structure too where the guess goes far. A few collinear magnetic orders are tried wherever a moment survives, and the relaxation keeps the starting symmetry unless such an order lowers it. All this is at 0 K, for perfectly ordered crystals, without zero-point energy, spin–orbit coupling, a Hubbard U or long-range dispersion forces. Here r²SCAN relaxes each crystal first and searches its magnetic orders. r²SCAN0 then relaxes it again on a coarser k-mesh, and its energy is corrected to the usual mesh by the change that r²SCAN shows between the two. In HSE06, where we tested it, that leaves an error of about 2 meV per atom in an insulator, and up to 20 in a metal. Where both functionals give a crystal no moments and a gap of over 0.15 eV, and r²SCAN shows that the coarser mesh displaces its structure, that is corrected in the same way."}, "caution": "Some of these results are doubtful; see the notes after them.", "values": {"volume_Å3_per_atom": 19.17, "density_g_per_cm3": 4.73, "formation_energy_eV_per_atom": -1.908, "band_gap_eV": 3.66, "least_direct_gap_eV": 4.8, "magnetic_order": "ferrimagnetic", "net_spin_moment_μB_per_formula_unit": 1.0, "largest_atomic_spin_moment_μB": 0.76}, "structure": {"cell": {"a": 5.49, "c": 13.991}, "sites": [["Ba", "4e", 0, 0, 0.3632], ["Cu", "2a", 0, 0, 0], ["Cu", "4c", 0, 0.5, 0], ["O", "8h", 0.2472, 0.2472, 0], ["Cl", "4d", 0, 0.5, 0.25]], "relaxed_in": "r²SCAN0", "starting_structure": "a measured one from the Crystallography Open Database", "before_relaxation": {"space_group": "I4/mmm", "cell": {"a": 5.517, "c": 13.808}, "sites": [["Ba", "4e", 0, 0, 0.36], ["Cu", "2a", 0, 0, 0], ["Cu", "4c", 0, 0.5, 0], ["O", "8h", 0.25, 0.25, 0], ["Cl", "4d", 0, 0.5, 0.25]]}}, "measured": ["Measured at an unlisted temperature: a = 5.517 Å and c = 13.808 Å (Kipka and Müller-Buschbaum, Zeitschrift für anorganische und allgemeine Chemie, 1976; COD 2002172). The relaxed volume is 0.3% larger. In the measured cell, the relaxed fractional coordinates put every atom within 0.05 Å of its measured place."], "notes_on_the_results": {"notes": ["Relaxed Ba₂Cu₃O₄Cl₂: space group I4/mmm, 11 atoms in the primitive cell, 19.17 Å³ per atom, 4.73 g/cm³", "Neighbours: Ba has 4 O at 2.74 Å and 4 Cl at 3.17 Å. Cu1 has 4 O at 1.92 Å [CuO₄ square]. Cu2 has 4 O at 1.94 Å [CuO₄ square]. O has 3 Cu (1 at 1.92 and 2 at 1.94 Å) and 2 Ba at 2.74 Å. Cl has 4 Ba at 3.17 Å. The shortest Cu–Cu distance is 2.74 Å, Ba–Cu 3.35 Å and Ba–Ba 3.83 Å.", "Formation energy: −1.908 eV per atom, from bcc Ba (space group Im-3m), fcc Cu (space group Fm-3m), O₂ molecules and Cl₂ molecules.", "Magnetism: undecided, since the lowest states are too close to rank with confidence. One has opposed spins and no net moment, and the results here are for another, which is ferrimagnetic, with a net moment of 1.00 μB per formula unit (μ₀M = 0.055 T). That doubt is from r²SCAN's search. Spins are opposed in half of the Cu1–Cu2 pairs at 2.74 Å and in all of the Cu2–Cu2 pairs at 3.88 Å. The pairs that O bridges at over 140° are Cu–O–Cu at 3.88 Å (179°), all opposed. The moments within atomic spheres, whose radii are about 0.4 of each atom's shortest bond and so grow with it, are Cu1 0.76, Cu2 ±0.73, O 0.07 μB. r²SCAN searched the magnetic orders from 13 collinear starts, and its best with opposed spins was then relaxed in r²SCAN0, as were parallel spins. In r²SCAN0 it lies 1534 meV per magnetic atom below them. Their moments differ in size, with 0.00 μB on an atom of Cu for parallel spins and 0.73 for opposed, so they may differ in their spin state too. So that difference isn't given as the energy between orders. In r²SCAN itself, the best order with opposed spins lies 44 meV per Cu below parallel spins.", "r²SCAN had relaxed the crystal to 19.42 Å³ per atom.", "The first relaxation, in r²SCAN, ended with no gap, so r²SCAN0 was also started from the starting structure. That start ended within 4 meV per atom of the first, which is too near to rank them on these k-meshes. The first one's result is given.", "Band gap (r²SCAN0): 3.66 eV, indirect, from the zone-boundary point k = (0, 0, 1) to the zone-boundary point k = (0.5, 0.5, 0.5). Both edges belong to the majority spin. The least direct gap within one spin is 4.80 eV, at the zone-boundary point k = (0.5, 0, 0.5). Here k is in the reciprocal axes of the conventional cell. On this structure r²SCAN has no gap."]}, "run_times": {"this_calculation": ["r²SCAN single point, 27 runs: from 6 s (11 atoms, 100 k-points, light settings) to 77 s (11 atoms, 75 k-points, spin-polarised) on 4 vCPUs, summing to 13 min.", "r²SCAN single point, 20 runs (spin-polarised): from 8 s (22 atoms, 64 k-points, light settings) to 60 s (22 atoms, 256 k-points) on 16 vCPUs, summing to 7.3 min.", "r²SCAN relaxation, 3 runs (spin-polarised): from 13 s (11 atoms, 200 k-points, 6 steps) to 28 s (22 atoms, 100 k-points, 5 steps) on 16 vCPUs, summing to 58 s.", "r²SCAN+U single point, 24 runs: from 6 s (11 atoms, 32 k-points, spin-polarised, light settings) to 2.8 min (22 atoms, 64 k-points, spin-polarised, light settings) on 4 vCPUs, summing to 21 min.", "r²SCAN+U single point, 9 runs (spin-polarised): from 11 s (11 atoms, 512 k-points) to 42 s (11 atoms, 400 k-points) on 16 vCPUs, summing to 3.5 min.", "r²SCAN+U search for the lowest filling of the orbitals, 4 runs (11 atoms, 16 k-points, spin-polarised, light settings): 20 s to 3.3 min each on 4 vCPUs, summing to 5.0 min.", "r²SCAN0 single point, 4 runs (11 atoms, spin-polarised): from 44 s to 2.1 min (both of those: 75 k-points) on 16 vCPUs, summing to 5.6 min.", "PBEsol+U single point, 8 runs (11 atoms, 16 k-points, spin-polarised): 10 to 20 s each on 4 vCPUs (Intel Xeon), summing to 1.8 min.", "PBEsol+U search for the lowest filling of the orbitals, 4 runs (11 atoms, 16 k-points, spin-polarised, light settings): 20 s to 5.9 min each on 4 vCPUs (Intel Xeon), summing to 11 min.", "r²SCAN0 single point, 5 runs (11 atoms, 75 k-points, spin-polarised): 1.8 to 2.6 min each on 16 vCPUs, summing to 11 min.", "r²SCAN0 relaxation, 4 runs (11 atoms, 75 k-points, spin-polarised, 5 steps): 2.1 to 6.5 min each on 16 vCPUs, summing to 14 min.", "r²SCAN single point with band energies, 3 runs (11 atoms, 480 k-points, spin-polarised): from 14 s (bands at 10 k-points) to 81 s (bands at 9 k-points) on 16 vCPUs, summing to 2.3 min.", "r²SCAN0 single point with band energies (11 atoms, 64 k-points, bands at 4 k-points, spin-polarised): 2.8 min on 16 vCPUs (Intel Xeon).", "Together these used 16 vCPU-hours."]}}